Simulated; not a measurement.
{"defect": "a vacancy of Ru", "place": "4.2 Å inside the electrode from interface 1", "stack": "amorphous SiO₂ between Ru(0001) electrodes with 1.1 more O per nm²", "series": ["A vacancy of Ru, in a stack of amorphous SiO₂ between Ru(0001) electrodes with 1.1 more O per nm², by its depth"], "model": "The clean cell has 185 atoms and an area of 95 Å², with sides of 9.8 and 9.8 Å. It repeats the electrode and the oxide with no vacuum, so it's a shorted capacitor with two interfaces, whose outer planes of metal are 21.1 Å apart. The electrode is 5 atomic planes of hcp Ru(0001). It has r²SCAN's lattice. The oxide has 1 O atom beyond its formula for each interface. The learned potential PET-MAD melted the oxide and cooled it over 19 ps to its bulk's density, with springs that kept the electrode whole, the silica fully bonded and the layers from mixing. r²SCAN took the lowest of 2 such stacks, tried 14 local disturbances on it (none of the last round lowered it by over 0.06 eV), and relaxed its atoms and period. A later switch of two bonds lowered it by 0.7 eV, and is included. It is one model, and a real interface has many structures. A barrier comes from a straight line through the oxide's inner potentials, extended towards the metal, though in a glass they can bend. ", "method": "Plane-wave PAW DFT, with waves that fade out about a cutoff of 510 eV and end at 561, a shifted 2×2×1 k-mesh and 0.2 eV of Gaussian smearing, extrapolated to none. The meta-GGA r²SCAN relaxed all the atoms. The screened hybrid HSE06, the meta-GGA LAK and the GGA PBEsol are single points on its structures. Each functional's last run had a search for lower electronic states, and a free spin unless a note says otherwise. A hybrid gives the oxide the widest gap of these, and is the least suited to the metal. The learned potential PET-MAD relaxed 12 starts at this site. r²SCAN relaxed 1 of the resulting forms. Before r²SCAN's lowest form was chosen, another learned potential relaxed 64 distortions of the best so far, which gave no new form to try. The lattice is the clean stack's. Every formation energy includes r²SCAN's step to a 4×4×1 mesh, which is +0.09 eV. The oxide's band edges are its bulk's in the same functional, lined up by the potential at its inner atoms. A glass's lie in the tails of its bands. The cell is neutral, so any charge on the defect comes from the electrodes, whose Fermi level sets it. Every value is for this cell's 10.5 × 10¹³ defects per cm², with no correction to a lone defect. Inside the oxide that density favours smaller charges, lowers a positive defect's levels and raises a negative one's. No value has vibrations or temperature.", "known_errors": "Against 10 measured barriers for electrons, in stacks with stoichiometric interfaces, HSE06 was 1.34 eV off on average (42% of their size), mostly too low. That failed our check, as it did no better between like cases than predicting no change. Against 8 measured barriers for electrons, in stacks with oxidised interfaces, HSE06 was 0.80 eV off on average (25% of their size), mostly too low. That failed our check, as it did no better between like cases than predicting no change. A defect's shift of the barrier had the measured sign in 9 of 9 cases in HSE06, as a median over sites, though 7 of those medians were under 0.1 eV. No formation energy or size of a shift was checked. Where this model's barriers differ from a real gate's, a defect inside the oxide can take another charge there, and its energy differs by about its charge times that. In r²SCAN, doubling the cell's area (at one k-point) lowered the formation energies of charged defects inside the oxide by 0.07 to 0.21 eV in HfO₂ (four cases, averaging 3.5% of their mean size) and by 0.4 to 0.5 eV in SiO₂ (three, 23%). It moved two in amorphous Al₂O₃ by −0.1 and +0.7 eV, the second of which had rebuilt the small cell's glass, and two at an interface by up to 0.06 eV. A harder search, from other random starts, agreed within 0.02 eV in 22 of 23 sampled cases, and lowered one O vacancy in a glass by 1.4 eV (23%). Both used only PET-MAD. Further starts from another learned potential lowered 5 of 50 cases by over 0.1 eV, by a median of 0.4 eV (19%) and up to 4.8, and the method says whether this case had those. No search annealed, so a lower form can still be missed, above all in a glass.", "notes": ["With a free spin HSE06 makes a false magnet of this electrode (0.32 μB on its average atom), so its values here have no spin.", "In LAK the spins of far atoms differ from the clean stack's, which adds noise to that energy."], "conventions": "A formation energy exchanges atoms with hcp Ru. A solid element has its r²SCAN structure and no spin, and a hybrid's energy for a metal is a doubtful zero. Edges and peaks count from the Fermi level, and the near atoms' places from the defect, with z rising through the oxide from interface 1 to 2. The barrier runs from the Fermi level to the oxide's conduction edge. The bands' shift fades towards a far electrode because the two are shorted. The barrier's shift follows that of the bands back to the nearer interface, and a positive one raises the electrode's effective work function.", "the_site_in_the_clean_stack_in_r²SCAN": [{"atom": "Ru44", "bonds_angstrom": ["Ru 2.64", "Ru 2.64", "Ru 2.65", "Ru 2.65", "Ru 2.65", "Ru 2.68", "Ru 2.69", "Ru 2.70", "Ru 2.70", "Ru 2.71", "Ru 2.71", "Ru 2.72"], "bader_charge": 0.0}], "formation_energy_eV": {"HSE06": 3.02, "LAK": 2.34, "r²SCAN": 2.75, "PBEsol": 3.04}, "electron_barrier_of_the_clean_interface_eV": {"HSE06": 3.34, "LAK": 2.76, "r²SCAN": 3.07, "PBEsol": 2.79}, "shift_of_that_barrier_eV": {"HSE06": -0.02, "LAK": 0.0, "r²SCAN": 0.0, "PBEsol": 0.0}, "agreement_of_the_functionals": {"formation_energy": "the same sign in all, with a spread of 0.70 eV, or 25% of its mean size", "shift_of_the_barrier": "within 0.02 eV of zero in all, with a spread of 0.02 eV"}, "relaxed_structure": {"r²SCAN": {"bonds_angstrom": {"Ru57": {"Ru74": 2.56, "Ru70": 2.59, "Ru71": 2.61, "Ru40": 2.63, "Ru46": 2.64, "Ru41": 2.64, "Ru60": 2.67, "Ru58": 2.68, "Ru54": 2.72, "Ru56": 2.74, "Ru53": 2.76}, "Ru60": {"Ru74": 2.55, "Ru62": 2.6, "Ru73": 2.61, "Ru32": 2.64, "Ru43": 2.64, "Ru46": 2.64, "Ru57": 2.67, "Ru49": 2.69, "Ru56": 2.73, "Ru48": 2.74, "Ru59": 2.75}, "Ru46": {"Ru63": 2.58, "Ru75": 2.59, "Ru74": 2.59, "Ru60": 2.64, "Ru57": 2.64, "Ru33": 2.64, "Ru45": 2.66, "Ru49": 2.7, "Ru58": 2.7, "Ru50": 2.73, "Ru47": 2.73}, "Ru30": {"Ru13": 2.55, "Ru14": 2.58, "Ru2": 2.59, "Ru27": 2.62, "Ru32": 2.64, "Ru43": 2.64, "Ru16": 2.65, "Ru26": 2.7, "Ru19": 2.7, "Ru29": 2.75, "Ru18": 2.76}, "Ru27": {"Ru14": 2.54, "Ru10": 2.56, "Ru30": 2.62, "Ru11": 2.64, "Ru16": 2.64, "Ru41": 2.65, "Ru40": 2.66, "Ru26": 2.7, "Ru28": 2.7, "Ru23": 2.7, "Ru24": 2.75}, "Ru16": {"Ru14": 2.53, "Ru15": 2.56, "Ru3": 2.6, "Ru27": 2.64, "Ru45": 2.65, "Ru30": 2.65, "Ru33": 2.65, "Ru28": 2.68, "Ru19": 2.7, "Ru20": 2.73, "Ru17": 2.73}}, "distances_across_the_vacancy_angstrom": {"Ru57–Ru41": {"now": 2.64, "clean": 2.64}, "Ru57–Ru40": {"now": 2.63, "clean": 2.64}, "Ru30–Ru32": {"now": 2.64, "clean": 2.64}, "Ru46–Ru33": {"now": 2.64, "clean": 2.64}, "Ru60–Ru32": {"now": 2.64, "clean": 2.65}, "Ru30–Ru43": {"now": 2.64, "clean": 2.65}}, "largest_move_of_a_host_atom_angstrom": {"within 5 Å": 0.08, "beyond": 0.06}, "near_atoms_angstrom": {"Ru57": [1.45, -0.41, 2.09], "Ru46": [-1.11, -1.02, 2.11], "Ru27": [1.44, -0.39, -2.14], "Ru60": [-0.39, 1.51, 2.1], "Ru30": [-0.37, 1.5, -2.12], "Ru16": [-1.11, -1.04, -2.16], "Ru45": [-0.76, -2.56, -0.02], "Ru33": [-2.61, -0.62, -0.02], "Ru41": [1.88, -1.93, -0.03], "Ru40": [2.61, 0.68, 0.0], "Ru43": [0.74, 2.63, -0.01], "Ru32": [-1.88, 2.0, -0.02], "Ru58": [0.74, -3.0, 2.09], "Ru28": [0.73, -2.99, -2.16], "Ru19": [-3.0, 0.88, -2.11], "Ru49": [-3.0, 0.9, 2.1], "Ru56": [2.25, 2.21, 2.1], "Ru26": [2.24, 2.19, -2.14], "Ru74": [0.03, 0.08, 4.16], "Ru14": [-0.01, 0.0, -4.19], "Ru23": [4.08, 0.22, -2.12], "Ru54": [3.37, -2.34, 2.12], "Ru47": [-1.89, -3.64, 2.13], "Ru24": [3.37, -2.35, -2.17], "Ru50": [-3.75, -1.71, 2.14], "Ru20": [-3.76, -1.72, -2.14], "Ru53": [4.14, 0.24, 2.12], "Ru17": [-1.9, -3.66, -2.19], "Ru48": [-2.26, 3.51, 2.12], "Ru59": [0.35, 4.16, 2.15], "Ru18": [-2.27, 3.5, -2.19], "Ru29": [0.35, 4.16, -2.2], "Ru70": [2.59, 0.71, 4.13], "Ru13": [0.73, 2.59, -4.15], "Ru71": [1.85, -1.94, 4.17], "Ru75": [-0.79, -2.58, 4.16], "Ru63": [-2.63, -0.62, 4.16], "Ru10": [2.62, 0.66, -4.16], "Ru2": [-1.88, 1.92, -4.18], "Ru15": [-0.77, -2.56, -4.19], "Ru62": [-1.9, 1.99, 4.15], "Ru73": [0.74, 2.66, 4.16], "Ru11": [1.88, -1.93, -4.23], "Ru3": [-2.67, -0.68, -4.22]}}}, "electrons": {"HSE06": {"oxide_edges_nearest_the_defect_in_the_clean_stack_eV": {"valence": -4.13, "conduction": 3.34}, "bader_charges": {"Ru57": 0.07, "Ru60": 0.08, "Ru46": 0.05, "Ru30": 0.06, "Ru27": 0.05, "Ru16": 0.06}, "their_changes_from_the_clean_stack": {"Ru57": 0.01, "Ru60": 0.01, "Ru46": 0.01, "Ru30": 0.01, "Ru27": 0.01, "Ru16": 0.0}, "shift_of_the_oxide's_bands_eV_by_distance_from_that_interface": {"5 Å": -0.02, "8 Å": -0.02, "11 Å": -0.02, "14 Å": -0.02, "17 Å": -0.01}}, "LAK": {"oxide_edges_nearest_the_defect_in_the_clean_stack_eV": {"valence": -3.46, "conduction": 2.76}, "bader_charges": {"Ru57": 0.08, "Ru60": 0.09, "Ru46": 0.06, "Ru30": 0.07, "Ru27": 0.06, "Ru16": 0.07}, "their_changes_from_the_clean_stack": {"Ru57": 0.01, "Ru60": 0.0, "Ru46": 0.01, "Ru30": 0.01, "Ru27": 0.01, "Ru16": 0.01}, "spin_on_the_near_atoms_muB": 0.91, "shift_of_the_oxide's_bands_eV_by_distance_from_that_interface": {"5 Å": 0.0, "8 Å": 0.0, "11 Å": 0.0, "14 Å": -0.01, "17 Å": -0.01}}, "r²SCAN": {"oxide_edges_nearest_the_defect_in_the_clean_stack_eV": {"valence": -3.29, "conduction": 3.07}, "bader_charges": {"Ru57": 0.06, "Ru60": 0.07, "Ru46": 0.04, "Ru30": 0.05, "Ru27": 0.05, "Ru16": 0.06}, "their_changes_from_the_clean_stack": {"Ru57": 0.0, "Ru60": 0.0, "Ru46": 0.0, "Ru30": 0.0, "Ru27": 0.0, "Ru16": 0.0}, "spin_on_the_near_atoms_muB": 0.0, "shift_of_the_oxide's_bands_eV_by_distance_from_that_interface": {"5 Å": 0.0, "8 Å": 0.0, "11 Å": -0.01, "14 Å": -0.01, "17 Å": -0.01}}, "PBEsol": {"oxide_edges_nearest_the_defect_in_the_clean_stack_eV": {"valence": -2.84, "conduction": 2.79}, "bader_charges": {"Ru57": 0.05, "Ru60": 0.06, "Ru46": 0.04, "Ru30": 0.05, "Ru27": 0.04, "Ru16": 0.05}, "their_changes_from_the_clean_stack": {"Ru57": 0.0, "Ru60": 0.0, "Ru46": 0.0, "Ru30": 0.0, "Ru27": 0.0, "Ru16": 0.0}, "spin_on_the_near_atoms_muB": 0.0, "shift_of_the_oxide's_bands_eV_by_distance_from_that_interface": {"5 Å": 0.0, "8 Å": 0.0, "11 Å": 0.0, "14 Å": -0.01, "17 Å": -0.01}}}, "run_times": ["search of the defect's forms with the learned potential PET-MAD (184 atoms): 136 s on 16 vCPUs (AMD EPYC).", "relaxation with r²SCAN, 2 runs (184 to 185 atoms): 152 to 163 s each on 16 vCPUs (AMD EPYC).", "single point with r²SCAN, 4 runs (184 to 185 atoms): 195 to 1,079 s each on 16 vCPUs (AMD EPYC, AMD EPYC 9R45, Intel Xeon 6975P-C).", "relaxations with a learned potential, and not DFT (184 atoms): 5 s on one shared H100.", "single point with HSE06 (185 atoms): 1,002 s on one H200.", "single point with HSE06 (185 atoms): 47 s on one H100.", "single point with HSE06 (184 atoms): 2,906 s on 32 vCPUs (AMD EPYC 9755).", "single point with LAK, 2 runs (184 to 185 atoms): 747 to 8,079 s each on 16 vCPUs (AMD EPYC, AMD EPYC 9755).", "single point with PBEsol, 2 runs (184 to 185 atoms): 274 to 458 s each on 16 vCPUs (AMD EPYC, Intel Xeon 6975P-C)."]}